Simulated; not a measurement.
{"fragment": "SiH3CH3", "formula": "SiCH6", "covered_by": "(Cp)*, 6 in the cell, or 3.6 a nm²", "abbreviations": {"Cp": "cyclopentadienyl, C5H5"}, "face": "tetragonal MoSi₂(112)", "about": "Part of a network of reactions for the thermal atomic layer deposition of MoSi2 on itself. The slab was cut from the crystal at rev-vdW-DF2's lattice (a = 3.215, c = 7.867 Å), and is 8.3 Å thick, with its lowest 57% of atoms held and Si outermost. In rev-vdW-DF2 it had the lowest surface energy of 19 endings of 9 low-index faces that aren't polar, each in its smallest cell, at chemical potentials midway between those of the film's equilibria with its two neighbouring solids. In rev-vdW-DF2's tests of this slab with Cl, CO and an adatom, a finer k-mesh than the energies' moved an energy of adsorption by up to 0.02 eV (1.8%), a wider cell (where the site was the same) by 0.03 eV (2.3%), and more held layers by 0.09 eV (7.4%), where the percentages are of those energies' mean size. Its outer atoms shift off their symmetric places, in patterns that lie within 0.02 eV a cell of one another. The film is taken to be this form of the crystal, though it may grow in another, or be amorphous.", "method": "Plane-wave PAW DFT in our DFT code. rev-vdW-DF2 made the structures and vibrations, from starts that learned potentials proposed, and r²SCAN+rVV10, optB88-vdW and RPBE are single points on those structures. optB88-vdW is close kin to rev-vdW-DF2, so their agreement shows little. RPBE has no dispersion, so it binds large fragments too weakly, to the slab and to each other. A star marks what is adsorbed. Energies are electronic, with no zero-point energy unless they say so. PET-MAD ran with D3 dispersion. The slab is Mo32Si80, with its lowest 64 atoms held, in a cell of 1.65 nm² by 30 Å, with a dipole correction. Its k-mesh is 2×2 shifted for structures and 2×2 shifted for energies, which are extrapolated from a Gaussian smearing of 0.2 eV. Each energy had a search for lower electronic states. rev-vdW-DF2's also tested for a magnet, and the other methods have spin only where it found one. In a bond or a structure the slab's atoms are marked (s) and the layer's (l), and z is from the slab's highest atom under the layer alone. Atoms count as bonded within 1.22 times the sum of their covalent radii plus 0.1 Å, and hollows of different stacking aren't told apart. Wavenumbers are with the slab held still, so by the reduced mass the stretch of a bond to one of its atoms is too low, by up to about half where that atom is much the lighter. The layer is held still too, so the stretch of a heavy atom's bond to one of its light atoms can be several times too low. The layer's copies are spectators, and whatever the equation names is added to them. Every structure has that same count, which stay whole on the slab but are arranged anew, and its energy is taken against the layer alone, as its own search arranged it, which needn't be the lowest way. What is added can squeeze the spectators into the rest of a small cell, which can cost more than on a wide face at this coverage. Only a metal atom that is added, bare or in a complex, may bond to spectators, and not if one of its ligands is their like. Any other bond to one counts as another species, and so as another step. Whether such a layer would form, or last at a process's temperature, isn't tested here.", "the_layer_alone_in_rev-vdW-DF2": {"copies_by_their_bonds": {"C to 1 Si": 6}}, "known_errors": ["Against 9 binding energies of H, O and small molecules on Ru, Rh and Ir, derived from measurements, the mean absolute error was 0.33 eV (29% of the mean size) in rev-vdW-DF2, 0.49 (43%) in r²SCAN+rVV10, 0.33 (29%) in optB88-vdW and 0.29 (25%) in RPBE. In rev-vdW-DF2, all of them were too strong. RPBE's error is mostly that of NH₃ and two alkanes, which it binds too weakly or not at all. In rev-vdW-DF2, 7 differences between them of over 0.2 eV (0.61 on average) were 25% off, and 100% had the right sign. So rev-vdW-DF2 missed our pass mark (0.2 eV and 25%, with differences under 50% off and 85% right in sign). Trends between faces are barely tested. No measured case had a halogen, a precursor or a large ligand, or was on Mo or a compound.", "That check is of clean faces. Among spectators only two values were checked, water's binding among O on Ru and CO's barrier to burning among O on Rh (with 0.44 of a layer, against the measured 0.5), and the mean absolute error was 0.18 eV (20% of the mean size) in rev-vdW-DF2, 0.33 (37%) in r²SCAN+rVV10, 0.18 (21%) in optB88-vdW and 0.27 (30%) in RPBE. These are too few for a pass.", "A lower arrangement may exist. A fragment that is no step's reactant has seldom had such a start.", "Of 161 random states and tops on covered faces, a search twice as long from another seed found one lower by over 0.1 eV for 29 (18%), by 1.12 eV at most, and only a higher one for 25. It found one for 1 of the 2 that had none.", "In 14 random cases with no spin in the narrower cells, VASP's r²SCAN+rVV10 gave the saddles' heights over their two ends within 0.008 eV of this program's on average (1.0% of their mean size), and 0.04 eV at worst."], "search": "The learned potential PET-MAD relaxed 56 starts, and then 80 changes to the lowest. The starts brought the free molecule down onto the layer or into a hole in it, or took its poses from the clean face, so a lower form may lie behind a barrier. Another learned potential relaxed the lowest again. DFT relaxed 5 of the proposed structures.", "reaction": "SiH3CH3(g) → SiH3CH3*", "its_energy_eV": {"covered": {"rev-vdW-DF2": -0.3, "r²SCAN+rVV10": -0.32, "optB88-vdW": -0.41, "RPBE": 0.21, "range": "0.62 eV, 200% of their mean size (0.11 eV without RPBE)", "signs": "differ, but only by RPBE's"}, "clean": {"rev-vdW-DF2": -0.32, "r²SCAN+rVV10": -0.32, "optB88-vdW": -0.38, "RPBE": 0.14}}, "rise_from_the_clean_face_eV": {"rev-vdW-DF2": 0.01, "r²SCAN+rVV10": 0.0, "optB88-vdW": -0.03, "RPBE": 0.07, "range": "0.10 eV, of values near zero (0.04 eV without RPBE)", "signs": "too near zero to tell"}, "in_rev-vdW-DF2": {"bonded": "it lies clear of the slab", "bonded_on_the_clean_face": "no bond to the slab", "bonds_to_the_slab_Å": "none, and the nearest contact is 4.28 Å", "own_bonds_Å": {"C1–H2": 1.1, "C1–H3": 1.1, "C1–H4": 1.1, "C1–Si5": 1.88, "Si5–H6": 1.5, "Si5–H7": 1.5, "Si5–H8": 1.49}, "bader_charge_e": -0.01, "bader_charges_e": {"C1": -0.72, "H2": 0.03, "H3": 0.01, "H4": 0.02, "Si5": 2.67, "H6": -0.67, "H7": -0.67, "H8": -0.67}, "work_function_eV": {"the_layer_alone": 4.54, "with_it": 4.51}, "wavenumbers_cm-1": "39 50 57 83 98 145 226 514 532 686 858 861 918 928 934 1245 1411 1417 2137 2147 2158 2947 3024 3026", "to_the_nearest_spectators_Å": ["H6–H(l) 2.57", "H6–H(l) 2.75", "Si5–H(l) 3.12"], "structure_Å": "C1 0.00 0.00 5.72; H2 0.51 -0.73 5.07; H3 0.25 -0.23 6.76; H4 -1.08 -0.12 5.59; Si5 0.53 1.75 5.29; H6 0.25 2.05 3.85; H7 -0.21 2.75 6.11; H8 1.99 1.94 5.52; H(l) 1.55 3.44 2.13; H(l) -1.09 4.23 2.86; H(l) -1.17 0.54 2.97"}, "notes": ["Some of the clean face's values are from a cell of another width."], "run_times": ["a search for a fragment's layers with the learned potential PET-MAD (212 atoms): 7,600 s on 16 vCPUs (AMD EPYC).", "anneals by molecular dynamics, and relaxations with a learned potential, and not DFT (172 atoms): 122 s on one shared H100.", "relaxations with a learned potential, and not DFT, 2 runs (172 to 180 atoms): 2 to 3 s each on one shared H100.", "rev-vdW-DF2 relaxation of a slab in our DFT code, 9 runs (172 to 180 atoms): 354 to 825 s each on 16 vCPUs (AMD EPYC, Intel Xeon).", "rev-vdW-DF2 single point on a slab in our DFT code, with a search for lower electronic states, 4 runs (172 to 180 atoms): 52 to 389 s each on 16 vCPUs (AMD EPYC).", "a search for a fragment's poses with the learned potential PET-MAD (120 atoms): 258 s on 16 vCPUs (AMD EPYC).", "a search for a fragment's poses among spectators with the learned potential PET-MAD (180 atoms): 1,423 s on 16 vCPUs (AMD EPYC).", "r²SCAN+rVV10 single point on a slab in our DFT code, with a search for lower electronic states, 2 runs (172 to 180 atoms): 140 to 218 s each on 16 vCPUs (AMD EPYC, Intel Xeon).", "optB88-vdW single point on a slab in our DFT code, with a search for lower electronic states, 2 runs (172 to 180 atoms): 80 to 168 s each on 16 vCPUs (Intel Xeon).", "RPBE single point on a slab in our DFT code, with a search for lower electronic states, 2 runs (172 to 180 atoms): 37 to 71 s each on 16 vCPUs (AMD EPYC, Intel Xeon).", "rev-vdW-DF2 force constants of an adsorbate by finite differences in our DFT code, 2 runs (180 atoms): 522 to 985 s each on 16 vCPUs (AMD EPYC)."]}